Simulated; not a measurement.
{"formula": "Al10Si2O19", "space_group": "Pm", "property": "band gap under pressure", "method": {"name": "r²SCAN, from cells of slightly less and more volume with the shape and atoms relaxed, at 0 K", "program": "dft", "known_error": "In our tests of r²SCAN on nine mostly stiff crystals without moments, the gap's dE/d ln V was on average 1.0 eV from the measured one and its dE/dP 7 meV per GPa, though a soft crystal's error per GPa can be many times that."}, "notes": ["The remaining notes are on the crystal's structure and ground state.", "The gap in r²SCAN is typically 20 to 30% too narrow, by our tests."], "caution": "The crystal's structure or ground state is in some doubt; see the notes after the results.", "structure": {"cell": {"a": 7.446, "b": 2.896, "c": 16.071, "beta": 90.77}, "sites": [["Al", "1a", 0, 0, 0], ["Al", "1a", 0.0021, 0, 0.4744], ["Al", "1a", 0.0975, 0, 0.2963], ["Al", "1a", 0.1961, 0, 0.7312], ["Al", "1a", 0.5888, 0, 0.0204], ["Al", "1a", 0.6997, 0, 0.3159], ["Al", "1b", 0.3169, 0.5, 0.8974], ["Al", "1b", 0.3697, 0.5, 0.4115], ["Al", "1b", 0.8456, 0.5, 0.1585], ["Al", "1b", 0.8623, 0.5, 0.6374], ["Si", "1a", 0.4932, 0, 0.5828], ["Si", "1a", 0.693, 0, 0.8464], ["O", "1a", 0.1811, 0, 0.9324], ["O", "1a", 0.2323, 0, 0.4566], ["O", "1a", 0.347, 0, 0.6514], ["O", "1a", 0.4783, 0, 0.858], ["O", "1a", 0.5186, 0, 0.3842], ["O", "1a", 0.6947, 0, 0.6243], ["O", "1a", 0.7127, 0, 0.1102], ["O", "1a", 0.78, 0, 0.9413], ["O", "1a", 0.9135, 0, 0.3719], ["O", "1a", 0.986, 0, 0.6801], ["O", "1a", 0.9796, 0, 0.2033], ["O", "1b", 0.213, 0.5, 0.7909], ["O", "1b", 0.2241, 0.5, 0.3146], ["O", "1b", 0.469, 0.5, 0.9965], ["O", "1b", 0.4888, 0.5, 0.5296], ["O", "1b", 0.6991, 0.5, 0.2562], ["O", "1b", 0.7496, 0.5, 0.8023], ["O", "1b", 0.9376, 0.5, 0.5295], ["O", "1b", 0.9916, 0.5, 0.0575]], "relaxed_in": "r²SCAN", "starting_structure": "a calculated one from the Materials Project"}, "values": {"gap_slope_with_pressure_meV_per_GPa": 23.7, "gap_slope_with_log_volume_eV": -2.73, "least_direct_gap_slope_with_log_volume_eV": -2.62, "hydrostatic_bulk_modulus_GPa": 115}, "measured": ["Measured on Al5SiO9.5 (alloy, mullite, Pbam): bulk modulus 171 GPa (single crystal, 298 K, derived from single-crystal elastic constants, Brillouin spectroscopy).", "Measured on Al5SiO9.5 (alloy, mullite, Pbam): bulk modulus 169.4 GPa (single crystal, 298 K, derived from single-crystal elastic constants, Brillouin spectroscopy)."], "ground_state": {"method": "r²SCAN", "program": "dft", "energy_above_hull_meV_per_atom": 75, "band_gap_eV": 4.68, "magnetic_order": "none"}, "notes_on_the_results": {"notes": ["With 2% less and more volume (steps of 0.02 in ln V), and the shape and atoms relaxed, the pressure changes by +2.43 and −2.18 GPa, which is a bulk modulus of 115 GPa. Each 1% of volume changes a by 0.30%, b by 0.12% and c by 0.59%, and the angles too.", "The r²SCAN gap changes by +55 meV when squeezed and by −54 meV when stretched, so dE/d ln V is −2.73 eV and dE/dP is 23.7 meV per GPa.", "The least direct gap changes by +53 meV when squeezed and by −51 meV when stretched, so its dE/d ln V is −2.62 eV and its dE/dP is 22.7 meV per GPa.", "The remaining notes are on the crystal's structure and ground state.", "Learned potentials relaxed some other structures of this formula and put them higher, and DFT didn't calculate them, so one may still be lower."]}, "run_times": {"this_property": ["r²SCAN relaxation in a fixed cell, 7 runs (31 atoms, 120 k-points): from 36 s (4 steps) to 62 s (7 steps) on 16 vCPUs (AMD EPYC), summing to 5.6 min.", "r²SCAN single point with band energies, 3 runs (31 atoms, 30 k-points, bands at 41 k-points): 16 to 17 s each on 16 vCPUs (AMD EPYC), summing to 50 s.", "Together these used 1.7 vCPU-hours."]}}